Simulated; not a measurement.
{"material": "amorphous As₄₅Te₅₅", "family": "selector and phase-change alloys", "design": {"base": "Te", "second": "As", "second_percent": 45, "third": null, "third_percent": 0, "fourth": null, "fourth_percent": 0}, "nominal_atomic_percent": {"As": 45.0, "Te": 55.0}, "method": "A learned potential (a NEP) made 4 melts of about 100 atoms at 1400 K. The DFT code then cooled them on r²SCAN+rVV10's own forces, from 1200 to 300 K at 14 K/ps under 0.3 GPa, at Γ, with large-core PAW datasets, a cutoff of 300 eV, a smearing of 0.15 eV, steps of 12 fs and a loose convergence of the electrons. It then relaxed the atoms and the volume at 0 K, with its usual datasets. The load was chosen to bring six trial glasses near their measured densities when a learned potential cooled them. So fast a quench leaves more disorder than a real glass has, and the composition may really crystallise or unmix. The DFT code calculated the cells in r²SCAN+rVV10 at Γ, without spin. A cell counts as relaxed if no force is over 0.15 eV/Å. A learned potential proposes how the ions follow a strain or a field, and directions in which it slides are pinned. That can leave one cell's modulus a fifth too high. The moduli are Voigt's averages, an upper bound. Neighbours are counted within 0.4 Å of the sum of their covalent radii but not across four-membered rings, and their means are over the atoms. The mean bond length averages each kind of bond's median. The formation energy is from the elements' crystals, in the same build and at the same cutoff but on their own k-meshes, with no correction. The electrons' responses are plain r²SCAN's. ε∞ and the Born charges are by perturbation theory, on a shifted 2×2×2 mesh. The spectrum is the DFT code's, of independent electrons on a 2×2×2 mesh, with the empty bands raised by HSE06's shift. Tauc's line is fitted where α is 100,000 to 400,000 per cm. The index is at 1550 nm, from that spectrum alone. The index leaves out the defects' absorption, below the Tauc gap or under 0.25 eV in r²SCAN. From that cut up to the foot of the range of Tauc's fit, or to 0.2 eV above the cut if that is higher, ε₂ is capped by a curve of Tauc's form, (1 − cut/E)², which is scaled to meet the spectrum there, so that ε₂ falls to zero with no step. That shape is a choice. The index's standard error holds the cut and the cap still. A nearly gapless cell's index can be a fifth from the others'. The gap between a cell's HSE06 levels is left out where its gap at Γ in r²SCAN+rVV10 is under 0.25 eV, as such a cell may have a lower state with spin. In plain r²SCAN the mean gap of the cells whose HSE06 gaps are given is 0.67 eV at Γ, but 0.52 eV on the spectrum's mesh, so a gap at Γ can overstate a cell's band gap.", "check_against_measurements": "None of these values has been checked against measurements.", "density_g_per_cm3": {"mean": 5.273, "standard_error": 0.03, "cells": 4}, "youngs_modulus_gpa": null, "refractive_index": {"mean": 4.003, "standard_error": 0.046, "cells": 4}, "static_dielectric_constant": {"mean": 20.263, "standard_error": 0.848, "cells": 3}, "tauc_gap_ev": {"mean": 0.832, "standard_error": 0.038, "cells": 4}, "mean_coordination": {"mean": 2.495, "standard_error": 0.01, "cells": 4}, "mean_bond_length_angstrom": {"mean": 2.631, "standard_error": 0.003, "cells": 4}, "formation_energy_ev_per_atom": {"mean": 0.111, "standard_error": 0.005, "cells": 4}, "reuss_lower_bound_on_youngs_modulus_gpa": null, "neighbours": {"As": {"As": {"number": 1.533, "median_distance_angstrom": 2.49}, "Te": {"number": 1.467, "median_distance_angstrom": 2.643}}, "Te": {"As": {"number": 1.2, "median_distance_angstrom": 2.643}, "Te": {"number": 0.882, "median_distance_angstrom": 2.798}}}, "spectrum": {"note": "Near and below the gap it includes the defect states that so fast a quench leaves. There one cell's transition can dominate, and so coarse a mesh can exaggerate it.", "photon_energy_ev": [0.3, 0.8, 1.3, 1.8, 2.3, 2.8, 3.3, 3.8], "epsilon_2": [0.0, 1.423, 5.141, 11.948, 15.216, 15.754, 14.722, 13.176]}, "each_cells_hse06_gap_between_levels_at_gamma_ev": [null, 1.036, 1.066, 0.824], "hse06_shift_of_the_spectrum_ev": 0.329, "each_cells_refractive_index": [4.075, 3.864, 4.045, 4.025], "notes_on_the_results": {"why_null": "Values of youngs_modulus_gpa and reuss_lower_bound_on_youngs_modulus_gpa that aren't known to be sound are left out.", "remarks": ["Cell 1 gave no response to a field. Its gap in r²SCAN is under 0.25 eV, at Γ or on a 2×2×2 mesh, which is too narrow for a response to a field.", "HSE06's highest filled and lowest empty levels at Γ may be a defect's.", "HSE06's shift is how much further apart it puts the six levels on each side of the gap, on average, than r²SCAN does.", "Tauc's line is fitted to the cells' mean r²SCAN spectrum of independent electrons, raised by HSE06's shift, where α is 100,000 to 400,000 cm⁻¹.", "The cells that have a spectrum have a mean density of 5.273 g/cm³.", "The index depends on the place and the shape of its cut. With a linear ramp from 0.2 eV below the cut to 0.2 eV above it, in place of the cap, it would be 4.028."]}, "run_times": ["melt and quench on a learned NEP in LAMMPS, and an anneal on PET-MAD-S 1.6, of which only 4 hot melts are used here, 6 runs (98 to 102 atoms): 725 to 747 s each on 4 vCPUs (Intel Xeon).", "r²SCAN+rVV10 dynamics in the DFT code, for one of a quench's four stages, 16 runs (98 to 102 atoms): 152 to 205 s each on one H100.", "r²SCAN+rVV10 relaxation, 4 runs (98 to 102 atoms): 85 to 304 s each on 8 vCPUs (AMD EPYC, Intel Xeon).", "r²SCAN optical spectrum and HSE06 levels in the DFT code, 4 runs (98 to 102 atoms): 131 to 187 s each on 16 vCPUs (AMD EPYC).", "r²SCAN+rVV10 elastic constants in the DFT code, with the ions' moves proposed by the learned potential PET-MAD-S 1.6, 4 runs (98 to 102 atoms): 182 to 337 s each on 16 vCPUs (AMD EPYC, Intel Xeon).", "r²SCAN response to a field in the DFT code, 3 runs (98 to 102 atoms): 24 to 36 s each on one H100.", "r²SCAN+rVV10 force constants in the DFT code, along moves proposed by the learned potential PET-MAD-S 1.6, 3 runs (98 to 102 atoms): 164 to 203 s each on 16 vCPUs (AMD EPYC, Intel Xeon)."]}